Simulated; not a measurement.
{"formula": "Y2RhIr3Si4", "space_group": "P-4m2", "property": "Mössbauer parameters", "of": {"nucleus": "193Ir"}, "method": {"name": "r²SCAN", "program": "dft", "known_error": "These runs use's own PAW data, which differ from the ground state's."}, "notes": ["Spin–orbit coupling is left out, which can move the gradients at and beside Ir. In our tests it moved some heavy elements' by next to nothing, and Bi's in Bi₂Se₃ by over half."], "caution": "Some of these results are doubtful; see the notes after them.", "structure": {"cell": {"a": 4.109, "c": 9.802}, "sites": [["Y", "2g", 0, 0.5, 0.2546], ["Rh", "1a", 0, 0, 0], ["Ir", "1b", 0.5, 0.5, 0], ["Ir", "2g", 0, 0.5, 0.6293], ["Si", "1c", 0.5, 0.5, 0.5], ["Si", "1d", 0, 0, 0.5], ["Si", "2g", 0, 0.5, 0.8705]], "relaxed_in": "r²SCAN", "starting_structure": "a calculated one from the Alexandria database"}, "values": {"sites": {"Ir1": {"isomer_shift_mm_per_s": 0.18, "quadrupole_splitting_mm_per_s": 1.74, "Vzz_1e21_V_per_m2": 11.3, "asymmetry": 0, "Vzz_axis": "along c"}, "Ir2": {"isomer_shift_mm_per_s": 1.44, "quadrupole_splitting_mm_per_s": 0.23}}, "mean_isomer_shift_mm_per_s": 1.02}, "ground_state": {"method": "r²SCAN", "program": "dft", "energy_above_hull_meV_per_atom": 30, "magnetic_order": "none"}, "notes_on_the_results": {"notes": ["The parameters are for atoms at rest. Velocities are for the γ ray of 73 keV. The splitting has the sign of eQVzz, for the ground level's tabulated quadrupole moment Q of +751 mb (Stone, IAEA, INDC(NDS)-0833, 2021). A site's number counts its element's sites in the structure's order.", "At Ir2, a coarser mesh of k-points changes the quadrupole splitting by 0.08 mm/s.", "So its gradient, in 10²¹ V/m², isn't given as a value: Vzz = +1.47 at right angles to c and η = 0.30.", "By Löwdin's projections in the DFT code, Ir1's d orbitals hold 8.11 electrons, and dxy + dx²−y² − (dxz + dyz)/2 − dz² is −0.17, with z along the axis of Vzz; Ir2's d orbitals hold 8.16 electrons, and dxy + dx²−y² − (dxz + dyz)/2 − dz² is +0.01, with z along the axis of Vzz. These counts move charge from anions to cations, so they compare only between sites with like neighbours, and to about 0.03 electron. A positive imbalance makes Vzz more positive, but uneven p orbitals, which aren't counted, often outweigh it.", "The isomer shift is against Ir metal, from the density at the nucleus by a straight line that is fitted to the measured shifts of 7 sites. So few sites make the known error itself unsure, and five of them are complex ions, which we calculated in salts of our own choice.", "The remaining notes are on the crystal's structure and ground state.", "Another structure of this formula, one built by analogy with a form of Nd₂Ru₃RhSi₄, in space group P-4m2 too but with its atoms arranged differently, lies 30 meV per atom below the crystal."]}, "run_times": {"this_property": ["r²SCAN single point with electric field gradients (10 atoms, 2,352 k-points): 2.9 min on 4 vCPUs (Intel Xeon).", "r²SCAN single point with electric field gradients on a coarser k-mesh as a check (10 atoms, 1,152 k-points): 31 s on 4 vCPUs (Intel Xeon).", "r²SCAN single point (10 atoms, 576 k-points): 31 s on 4 vCPUs (Intel Xeon).", "Together these used 16 vCPU-minutes."]}}